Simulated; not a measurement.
{"formula": "SrTiO3", "space_group": "P2_1/m", "property": "effective masses", "method": {"name": "r²SCAN without spin–orbit coupling or phonons, as the bare bands' conductivity masses, averaged over each edge's carriers at 300 K", "program": "The DFT code and BoltzTraP2 26.3.1"}, "notes": ["A carrier's mass is the harmonic mean over directions.", "The distance to the next band is the least at one k-point, among the states within 0.1 eV of the edge.", "A density-of-states mass gives the effective density of states at 300 K, and can lie under the conductivity mass where a band isn't parabolic.", "Coordinates of k are in the reciprocal axes of the conventional cell.", "The remaining notes are on the crystal's structure and ground state.", "In a wide-gap oxide of Ti, V, Nb, Ta, Mo or W, the gap in r²SCAN is typically 0 to 15% below the measured edge of absorption, by our tests."], "caution": "Some of these results are doubtful; see the notes after them.", "structure": {"cell": {"a": 5.807, "b": 3.863, "c": 7.85, "beta": 111.88}, "sites": [["Sr", "2e", 0.0531, 0.25, 0.3073], ["Ti", "2e", 0.4811, 0.25, 0.8385], ["O", "2e", 0.1928, 0.25, 0.6422], ["O", "2e", 0.5648, 0.25, 0.1097], ["O", "2e", 0.7456, 0.25, 0.7814]], "relaxed_in": "r²SCAN", "starting_structure": "a calculated one from the Open Quantum Materials Database"}, "values": {"electron_mass_mₑ": 7.3, "electron_masses_by_direction_mₑ": {"along b": 4.4, "at 10° from a": 7.6, "at 10° from the normal to the ab plane": 18}, "electron_density_of_states_mass_mₑ": 6.4, "effective_density_of_conduction_states_at_300_K_per_cm3": 4e+20, "conduction_bottom_at": "Γ", "distance_to_the_next_conduction_band_eV": 0.11, "hole_mass_mₑ": 2.6, "hole_masses_by_direction_mₑ": {"at 12° from the normal to the ab plane": 1.8, "along b": 1.9, "at 12° from a": 14}, "hole_density_of_states_mass_mₑ": 5.7, "effective_density_of_valence_states_at_300_K_per_cm3": 3.4e+20, "valence_top_at": "near k = (0.48, 0.34, 0.01)", "distance_to_the_next_valence_band_eV": 0.04}, "measured": ["Measured on SrTiO3 (Pm-3m): electron mass 1.3 m_e (density-of-states, degenerate n-type, Schottky barrier tunnelling).", "Measured on SrTiO3 (Pm-3m): electron mass 1.5 mₑ (a cyclotron mass, at a low temperature, by quantum oscillations, on electron-doped single crystals).", "Measured on SrTiO3 (phase not stated): electron mass 4.9 m_e (5.3e+20 carriers per cm³, 4.2 K, density-of-states, all ellipsoids, n-type hydrogen-reduced, magnetic susceptibility)."], "ground_state": {"method": "r²SCAN", "program": "dft", "energy_above_hull_meV_per_atom": 82, "magnetic_order": "none"}, "notes_on_the_results": {"notes": ["The remaining notes are on the crystal's structure and ground state.", "The crystal lies 82 meV per atom above another structure of this formula, one from the Materials Project in space group I4/mcm."], "on_the_method": {"known_error": "We have no test on bands as narrow as its electrons', whose masses depend strongly on the functional, and whose real carriers often hop as small polarons, while in our tests the holes' masses of nine semiconductors were 13% off HSE06's."}}, "run_times": {"this_property": ["r²SCAN single point with band energies, 2 runs (10 atoms, 60 k-points): 5 s (bands at 1 k-point) and 14 s (bands at 98 k-points) on 4 vCPUs (AMD EPYC).", "r²SCAN single point with band energies, 4 runs (10 atoms, 60 k-points): from 6 s to 8 s (both of those: bands at 320 k-points) on 16 vCPUs (AMD EPYC), summing to 29 s.", "BoltzTraP2, band interpolation and Boltzmann transport (10 atoms, 7 bands, 612 irreducible k-points): 7 s on 4 vCPUs (AMD EPYC).", "Together these used 9.5 vCPU-minutes."]}}